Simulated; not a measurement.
{"series": "Core levels after a step on β-Si₃N₄(0001) with 6.0 NH₂ and 6.0 NH per nm²: first HfCl₄ binds at N–H and loses Cl as HCl; and in this step HY replaces the grafted group's Cl with Y, releasing HCl", "what_changes": "the molecule HY", "about": "These values are gathered from the members' own records, and the series may have further members that aren't given here. A pair of members is compared in the methods that have both. The methods disagree on it if two put it in opposite orders, each by more than any stated margin, and it's otherwise too close to tell if one is within that margin. Signs are counted likewise. A percentage is null where the mean size is within the margin. Agreement between methods doesn't show that they're right.", "quantities": [{"quantity": "Hf 4f7/2 binding energy from the clean face's vacuum level, in eV", "methods_and_checks": ["Plane-wave PAW DFT in VASP 6.6.1, as the difference of total energies with and without a core hole, corrected on a surface for the hole's periodic images. Each functional takes the same structure, which r²SCAN+rVV10 in our DFT code relaxed, mostly from a learned potential's proposal. Each element's binding energies are tied to one measured line, so the functionals' agreement on their size shows little, and it's their changes between members that test them. The runs have a frozen core, and on our test molecules r²SCAN's 2p shifts of Al, Si, P and S were on average 6 to 7% larger than all-electron PySCF's, by up to 0.6 eV, and some metals' were off by as large a share or more. A small shift whose initial- and final-state parts nearly cancel can be off by a larger one. A member with unlike atoms of an element gives the sort that its note names. Unless the quantity names an element, that atom can be of another element from one member to the next, as the one that binds comes first. Outside metals each face has its own zero, its vacuum level, so a change of binding energy between faces includes that of their potentials, and spectra wouldn't show it as it stands. Members can differ in their site and coverage, and their own records have the known errors."], "members": [{"member": "NH₃", "note": "4f7/2 of Hf in Cl2H2HfN, bonded to N and 2 Cl, and to 4 N of the surface; its sort is unchecked against measurements", "r²SCAN": 19.92, "HSE06": 19.89, "PBEsol": 19.53}, {"member": "N₂H₄", "note": "4f7/2 of Hf in Cl2H3HfN2, bonded to 2 N and 2 Cl, and to 4 N of the surface; its sort is unchecked against measurements", "r²SCAN": 19.99, "HSE06": 19.96, "PBEsol": 19.61}], "agreement": {"margin": 0.1, "all methods": {"on_each_member's_sign": {"agree": 2, "disagree": 0}, "on_each_pair's_order": {"agree": 0, "disagree": 0, "too_close_to_tell": 1}}, "HSE06 against r²SCAN": {"on_each_member's_sign": {"agree": 2, "disagree": 0}, "on_each_pair's_order": {"agree": 0, "disagree": 0, "too_close_to_tell": 1}, "mean_difference": -0.03, "mean_absolute_difference_as_percent_of_the_mean_size": 0.2, "mean_absolute_difference_in_changes_between_members_as_percent_of_their_mean_size": null}, "PBEsol against r²SCAN": {"on_each_member's_sign": {"agree": 2, "disagree": 0}, "on_each_pair's_order": {"agree": 0, "disagree": 0, "too_close_to_tell": 1}, "mean_difference": -0.385, "mean_absolute_difference_as_percent_of_the_mean_size": 1.9, "mean_absolute_difference_in_changes_between_members_as_percent_of_their_mean_size": null}}}, {"quantity": "Cl 2p3/2 binding energy from the clean face's vacuum level, in eV", "methods_and_checks": ["Plane-wave PAW DFT in VASP 6.6.1, as the difference of total energies with and without a core hole, corrected on a surface for the hole's periodic images. Each functional takes the same structure, which r²SCAN+rVV10 in our DFT code relaxed, mostly from a learned potential's proposal. Each element's binding energies are tied to one measured line, so the functionals' agreement on their size shows little, and it's their changes between members that test them. The runs have a frozen core, and on our test molecules r²SCAN's 2p shifts of Al, Si, P and S were on average 6 to 7% larger than all-electron PySCF's, by up to 0.6 eV, and some metals' were off by as large a share or more. A small shift whose initial- and final-state parts nearly cancel can be off by a larger one. A member with unlike atoms of an element gives the sort that its note names. Unless the quantity names an element, that atom can be of another element from one member to the next, as the one that binds comes first. Outside metals each face has its own zero, its vacuum level, so a change of binding energy between faces includes that of their potentials, and spectra wouldn't show it as it stands. Members can differ in their site and coverage, and their own records have the known errors."], "members": [{"member": "NH₃", "note": "2p3/2 of Cl in Cl2H2HfN, bonded to Hf; its sort is unchecked against measurements", "r²SCAN": 201.56, "HSE06": 201.54, "PBEsol": 201.64}, {"member": "N₂H₄", "note": "2p3/2 of Cl in Cl2H3HfN2, bonded to Hf; its sort is unchecked against measurements", "r²SCAN": 202.04, "HSE06": 202.02, "PBEsol": 202.11}], "agreement": {"margin": 0.1, "all methods": {"on_each_member's_sign": {"agree": 2, "disagree": 0}, "on_each_pair's_order": {"agree": 1, "disagree": 0}}, "HSE06 against r²SCAN": {"on_each_member's_sign": {"agree": 2, "disagree": 0}, "on_each_pair's_order": {"agree": 1, "disagree": 0}, "mean_difference": -0.02, "mean_absolute_difference_as_percent_of_the_mean_size": 0.0, "mean_absolute_difference_in_changes_between_members_as_percent_of_their_mean_size": 0.0}, "PBEsol against r²SCAN": {"on_each_member's_sign": {"agree": 2, "disagree": 0}, "on_each_pair's_order": {"agree": 1, "disagree": 0}, "mean_difference": 0.075, "mean_absolute_difference_as_percent_of_the_mean_size": 0.0, "mean_absolute_difference_in_changes_between_members_as_percent_of_their_mean_size": 2.1}}}, {"quantity": "N 1s binding energy from the clean face's vacuum level, in eV", "methods_and_checks": ["Plane-wave PAW DFT in VASP 6.6.1, as the difference of total energies with and without a core hole, corrected on a surface for the hole's periodic images. Each functional takes the same structure, which r²SCAN+rVV10 in our DFT code relaxed, mostly from a learned potential's proposal. Each element's binding energies are tied to one measured line, so the functionals' agreement on their size shows little, and it's their changes between members that test them. The runs have a frozen core, and on our test molecules r²SCAN's 2p shifts of Al, Si, P and S were on average 6 to 7% larger than all-electron PySCF's, by up to 0.6 eV, and some metals' were off by as large a share or more. A small shift whose initial- and final-state parts nearly cancel can be off by a larger one. A member with unlike atoms of an element gives the sort that its note names. Unless the quantity names an element, that atom can be of another element from one member to the next, as the one that binds comes first. Outside metals each face has its own zero, its vacuum level, so a change of binding energy between faces includes that of their potentials, and spectra wouldn't show it as it stands. Members can differ in their site and coverage, and their own records have the known errors."], "members": [{"member": "NH₃", "note": "1s of N in Cl2H2HfN, bonded to 2 H and Hf; its sort is unchecked against measurements", "r²SCAN": 401.16, "HSE06": 401.16, "PBEsol": 401.23}, {"member": "N₂H₄", "note": "1s of N in Cl2H3HfN2, bonded to H, N and Hf; its sort is unchecked against measurements", "r²SCAN": 402.2, "HSE06": 402.24, "PBEsol": 402.33}], "agreement": {"margin": 0.1, "all methods": {"on_each_member's_sign": {"agree": 2, "disagree": 0}, "on_each_pair's_order": {"agree": 1, "disagree": 0}}, "HSE06 against r²SCAN": {"on_each_member's_sign": {"agree": 2, "disagree": 0}, "on_each_pair's_order": {"agree": 1, "disagree": 0}, "mean_difference": 0.02, "mean_absolute_difference_as_percent_of_the_mean_size": 0.0, "mean_absolute_difference_in_changes_between_members_as_percent_of_their_mean_size": 3.8}, "PBEsol against r²SCAN": {"on_each_member's_sign": {"agree": 2, "disagree": 0}, "on_each_pair's_order": {"agree": 1, "disagree": 0}, "mean_difference": 0.1, "mean_absolute_difference_as_percent_of_the_mean_size": 0.0, "mean_absolute_difference_in_changes_between_members_as_percent_of_their_mean_size": 5.8}}}, {"quantity": "shift from the substrate's own line, of a surface atom that the species has changed, in eV", "methods_and_checks": ["Plane-wave PAW DFT in VASP 6.6.1, as the difference of total energies with and without a core hole, corrected on a surface for the hole's periodic images. Each functional takes the same structure, which r²SCAN+rVV10 in our DFT code relaxed, mostly from a learned potential's proposal. Each element's binding energies are tied to one measured line, so the functionals' agreement on their size shows little, and it's their changes between members that test them. The runs have a frozen core, and on our test molecules r²SCAN's 2p shifts of Al, Si, P and S were on average 6 to 7% larger than all-electron PySCF's, by up to 0.6 eV, and some metals' were off by as large a share or more. A small shift whose initial- and final-state parts nearly cancel can be off by a larger one. A member with unlike atoms of an element gives the sort that its note names. Unless the quantity names an element, that atom can be of another element from one member to the next, as the one that binds comes first. Outside metals each face has its own zero, its vacuum level, so a change of binding energy between faces includes that of their potentials, and spectra wouldn't show it as it stands. Members can differ in their site and coverage, and their own records have the known errors."], "members": [{"member": "NH₃", "note": "1s of surface N bonded to 2 Si, and to Hf of the species; its sort is unchecked against measurements", "r²SCAN": -0.64, "HSE06": -0.62, "PBEsol": -0.58}, {"member": "N₂H₄", "note": "1s of surface N bonded to 2 Si, and to Hf of the species; its sort is unchecked against measurements", "r²SCAN": -0.63, "HSE06": -0.62, "PBEsol": -0.57}], "agreement": {"margin": 0.1, "all methods": {"on_each_member's_sign": {"agree": 2, "disagree": 0}, "on_each_pair's_order": {"agree": 0, "disagree": 0, "too_close_to_tell": 1}}, "HSE06 against r²SCAN": {"on_each_member's_sign": {"agree": 2, "disagree": 0}, "on_each_pair's_order": {"agree": 0, "disagree": 0, "too_close_to_tell": 1}, "mean_difference": 0.015, "mean_absolute_difference_as_percent_of_the_mean_size": 2.4, "mean_absolute_difference_in_changes_between_members_as_percent_of_their_mean_size": null}, "PBEsol against r²SCAN": {"on_each_member's_sign": {"agree": 2, "disagree": 0}, "on_each_pair's_order": {"agree": 0, "disagree": 0, "too_close_to_tell": 1}, "mean_difference": 0.06, "mean_absolute_difference_as_percent_of_the_mean_size": 9.4, "mean_absolute_difference_in_changes_between_members_as_percent_of_their_mean_size": null}}}]}